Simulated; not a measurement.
{"formula": "Zr6CoPd", "space_group": "I4/mmm", "property": "relaxed structure and formation energy", "method": {"name": "r²SCAN", "program": "dft", "known_error": "On magnetic metals in our tests, it missed measured formation enthalpies by 0.08 eV per atom and volumes by 2% on average. Its competing phases and elements may have used any of our builds. Put on one zero, their energies agreed within 0.13 meV per atom in nine of ten, but about one magnetic run in fifty ended in another state."}, "notes": ["A learned potential took the relaxation's first steps, and DFT finished it. No distortion of lower symmetry was looked for, except any that an order of spins or orbitals brings, so the crystal may be unstable against one.", "The hull is built from a list of measured and predicted phases of these elements, in the same method. Most of those were relaxed by a learned potential and then loosely by DFT, which in a few left the potential's cell as it was.", "In our tests the cohesive energies of 22 transition metals missed by 0.4 eV per atom on average, and a compound carries its elements' errors in proportion.", "The states at the Fermi level are averaged over about 0.1 eV.", "A label such as Zr1 counts that element's sites, in the structure's order.", "The formation energy is relative to ω-Zr (lower in r²SCAN than its usual form), ferromagnetic fcc Co (lower in r²SCAN than its usual form) and fcc Pd (ferromagnetic in r²SCAN, unlike the real metal; the moments lower that metal by about 10 meV per Pd atom).", "Our list of phases has no other structure of this formula, so none was compared.", "r²SCAN puts the magnetic metals Cr, Fe and Co too low in energy beside many of their compounds, so one that has been made can seem unstable, most of all where that element is among its competing phases. In our tests, the formation energies of CoSb, Co₂P, Zr₂Co, HfCo₂, FeGe, FeSi and Cr₃Si lay about 0.1 to 0.2 eV per atom above measured ones, but those of Pt's alloys with Cr or Fe (CrPt₃, FePt, FePt₃ and Fe₃Pt) lay about as far below.", "r²SCAN can give a metal moments that are too large, or that the real one lacks, and can choose the wrong order."], "values": {"formation_energy_eV_per_atom": -0.213, "energy_above_hull_meV_per_atom": 50, "cohesive_energy_eV_per_atom": 5.58, "band_gap_eV": 0.0, "states_at_fermi_level_per_eV_per_atom": 0.83, "unenhanced_sommerfeld_coefficient_mJ_per_K2_per_mol_of_atoms": 1.95, "density_g_per_cm3": 7.26, "volume_Å3_per_atom": 20.36, "magnetic_order": "ferromagnetic", "kind_of_order_is_decided_in_this_method": true, "net_moment_μB_per_formula_unit": 0.76, "dimensions_of_bonding": 3, "is_polar": false, "nearest_neighbours_Å": {"Zr–Co": 2.85, "Zr–Pd": 2.85, "Zr–Zr": 3.14}, "neighbours": {"Zr1": "12 Zr (4 at 3.14, 4 at 3.18 and 4 at 3.26 Å) [cuboctahedron]", "Zr2": "2 Co at 2.85 Å, 2 Pd at 2.85 Å and 9 Zr at 3.14 to 3.35 Å", "Co": "8 Zr at 2.85 Å and 4 Pd at 3.26 Å", "Pd": "8 Zr at 2.85 Å and 4 Co at 3.26 Å"}, "lowest_mixture_of_other_formulas": [{"formula": "Zr2Pd", "space_group": "I4/mmm", "share_of_atoms": 0.375, "formation_energy_eV_per_atom": -0.49, "structure_is_from": "the Materials Project"}, {"formula": "Zr", "share_of_atoms": 0.375}, {"formula": "ZrCo", "space_group": "Pm-3m", "share_of_atoms": 0.25, "formation_energy_eV_per_atom": -0.318, "structure_is_from": "the Materials Project"}], "energy_above_that_mixture_meV_per_atom": 50}, "structure": {"cell": {"a": 4.612, "c": 15.321}, "sites": [["Zr", "4e", 0, 0, 0.2483], ["Zr", "8g", 0, 0.5, 0.1092], ["Co", "2a", 0, 0, 0], ["Pd", "2b", 0, 0, 0.5]], "relaxed_in": "r²SCAN", "before_relaxation": {"source": "a calculated one from the Alexandria database", "space_group": "I4/mmm", "cell": {"a": 4.658, "c": 14.924}, "sites": [["Zr", "4e", 0, 0, 0.2491], ["Zr", "8g", 0, 0.5, 0.1092], ["Co", "2a", 0, 0, 0], ["Pd", "2b", 0, 0, 0.5]]}}, "run_times": {"relaxation_and_ground_state": ["The learned potential PET-OMat, first guess at the structure, which DFT may not use (8 atoms): 13 s on 4 vCPUs (AMD EPYC).", "r²SCAN single point, 5 runs (8 atoms): from 10 s (288 k-points, light settings) to 32 s (576 k-points, spin-polarised) on 4 vCPUs (AMD EPYC), summing to 93 s.", "r²SCAN single point, 5 runs (spin-polarised): from 13 s (16 atoms, 144 k-points, light settings) to 82 s (32 atoms, 144 k-points, light settings) on 16 vCPUs (AMD EPYC), summing to 2.6 min.", "r²SCAN relaxation, 2 runs (spin-polarised, 5 steps): 12 s (8 atoms, 243 k-points) and 49 s (16 atoms, 288 k-points) on 16 vCPUs (AMD EPYC).", "r²SCAN single point with band energies (8 atoms, 576 k-points, bands at 128 k-points, spin-polarised): 16 s on 16 vCPUs (Intel Xeon).", "Together these used 69 vCPU-minutes."]}}